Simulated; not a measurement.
{"series": "Competing phases: rutile TiO₂ with 2 M for Ti and 1 Mo for Ti in 8 formula units, in the lowest arrangement found, stress-free", "what_changes": "M", "about": "These values are gathered from the members' own records, and the series may have further members that aren't given here. A pair of members is compared in the methods that have both. The methods disagree on it if two put it in opposite orders, each by more than any stated margin, and it's otherwise too close to tell if one is within that margin. Signs are counted likewise. A percentage is null where the mean size is within the margin. Agreement between methods doesn't show that they're right.", "quantities": [{"quantity": "the anatase phase's energy over the rutile one's, in meV per formula unit", "methods_and_checks": ["DFT in VASP at 0 K, in small ordered cells, from structures that the learned potential PET-MAD proposed. Each functional has its own relaxations, but for HSE06, which is on the r²SCAN+rVV10 structures. Of the checks against measurements that bear on such cells, r²SCAN+rVV10 passed none and missed 1, as the members' records say. A doped cell is one arrangement in one shape of cell, either of which can decide the sign of a change. Every method here puts undoped anatase, brookite and α-PbO₂-type TiO₂ below rutile, though all three are measured to lie above it."], "members": [{"member": "Al", "note": "As the cell repeats, its added Al and Mo atoms form an endless network of sites under 4.7 Å apart, with the arrangement that is lowest in r²SCAN+rVV10. As the cell repeats, its added Al and Mo atoms form endless rows of sites under 4.7 Å apart, with the arrangement that is lowest in PBEsol and the LDA. The rutile cell ends in another form in r²SCAN+rVV10 than in PBEsol and the LDA, so their values are for different structures, in which some distances differ by about 1.7 Å or more, even at one volume.", "r²SCAN+rVV10": 15.8, "PBEsol": -35.9, "LDA": -5.9, "HSE06": -62.2}, {"member": "Ga", "note": "As the cell repeats, its added Mo and Ga atoms form endless rows of sites under 4.7 Å apart.", "r²SCAN+rVV10": 42.1, "PBEsol": -15.8, "LDA": 13.2, "HSE06": -44.4}, {"member": "In", "note": "As the cell repeats, its added Mo and In atoms form endless rows of sites under 4.7 Å apart. The anatase cell ends in another form in r²SCAN+rVV10 than in PBEsol and the LDA, so their values are for different structures, in which some distances differ by about 2.3 Å or more, even at one volume. The anatase cell is partly rebuilt, since in r²SCAN+rVV10 its framework has 2 bonds that the ideal phase lacks. HSE06's energy for the anatase cell isn't for the form that r²SCAN+rVV10 kept, but for another of that functional's relaxed forms, which HSE06 puts 20 meV per formula unit lower.", "r²SCAN+rVV10": 66.9, "PBEsol": 8.6, "LDA": 26.3, "HSE06": -4.1}, {"member": "La", "note": "As the cell repeats, its added Mo and La atoms form endless rows of sites under 4.7 Å apart. The rutile cell ends in another form in r²SCAN+rVV10 than in PBEsol and the LDA, so their values are for different structures, in which some distances differ by about 1.0 Å or more, even at one volume. The rutile cell is partly rebuilt, since in r²SCAN+rVV10 its framework has 2 bonds that the ideal phase lacks. The rutile cell is partly rebuilt, since in PBEsol and the LDA its framework has 4 bonds that the ideal phase lacks. The functionals end in different forms of the rutile cell, whose framework's bonds number 44 in r²SCAN+rVV10, 48 in PBEsol and 48 in the LDA. From some starts the learned potential relaxed the anatase cell into another structure, which it put about 14 meV per formula unit lower, so that cell is probably only metastable. The anatase cell is partly rebuilt, since its framework has 2 bonds that the ideal phase lacks. HSE06's energy for the rutile cell isn't for the form that r²SCAN+rVV10 kept, but for another of that functional's relaxed forms, which HSE06 puts 11 meV per formula unit lower.", "r²SCAN+rVV10": -127.7, "PBEsol": -133.7, "LDA": -144.8, "HSE06": -155.1}, {"member": "Sc", "note": "As the cell repeats, its added Mo and Sc atoms form endless rows of sites under 4.7 Å apart.", "r²SCAN+rVV10": 27.5, "PBEsol": -33.5, "LDA": -19.1, "HSE06": -43.5}, {"member": "Y", "note": "As the cell repeats, its added Mo and Y atoms form endless rows of sites under 4.7 Å apart. The anatase cell is partly rebuilt, since its framework has 2 bonds that the ideal phase lacks.", "r²SCAN+rVV10": -67.2, "PBEsol": -91.7, "LDA": -95.3, "HSE06": -104.1}], "agreement": {"margin": 1.5, "all methods": {"on_each_member's_sign": {"agree": 2, "disagree": 4}, "on_each_pair's_order": {"agree": 13, "disagree": 1, "too_close_to_tell": 1}}, "PBEsol against r²SCAN+rVV10": {"on_each_member's_sign": {"agree": 3, "disagree": 3}, "on_each_pair's_order": {"agree": 15, "disagree": 0}, "mean_difference": -43.2, "mean_absolute_difference_as_percent_of_the_mean_size": 74.7, "mean_absolute_difference_in_changes_between_members_as_percent_of_their_mean_size": 29.1}, "LDA against r²SCAN+rVV10": {"on_each_member's_sign": {"agree": 4, "disagree": 2}, "on_each_pair's_order": {"agree": 14, "disagree": 1}, "mean_difference": -30.5, "mean_absolute_difference_as_percent_of_the_mean_size": 52.7, "mean_absolute_difference_in_changes_between_members_as_percent_of_their_mean_size": 15.6}, "HSE06 against r²SCAN+rVV10": {"on_each_member's_sign": {"agree": 2, "disagree": 4}, "on_each_pair's_order": {"agree": 14, "disagree": 0, "too_close_to_tell": 1}, "mean_difference": -61.8, "mean_absolute_difference_as_percent_of_the_mean_size": 106.8, "mean_absolute_difference_in_changes_between_members_as_percent_of_their_mean_size": 31.9}}}, {"quantity": "the α-PbO₂-type phase's energy over the rutile one's, in meV per formula unit", "methods_and_checks": ["DFT in VASP at 0 K, in small ordered cells, from structures that the learned potential PET-MAD proposed. Each functional has its own relaxations, but for HSE06, which is on the r²SCAN+rVV10 structures. Of the checks against measurements that bear on such cells, r²SCAN+rVV10 passed none and missed 1, as the members' records say. A doped cell is one arrangement in one shape of cell, either of which can decide the sign of a change. Every method here puts undoped anatase, brookite and α-PbO₂-type TiO₂ below rutile, though all three are measured to lie above it."], "members": [{"member": "Al", "note": "As the cell repeats, its added Al and Mo atoms form an endless network of sites under 4.7 Å apart, with the arrangement that is lowest in r²SCAN+rVV10. As the cell repeats, its added Al and Mo atoms form endless rows of sites under 4.7 Å apart, with the arrangement that is lowest in PBEsol and the LDA. The rutile cell ends in another form in r²SCAN+rVV10 than in PBEsol and the LDA, so their values are for different structures, in which some distances differ by about 1.7 Å or more, even at one volume.", "r²SCAN+rVV10": -50.3, "PBEsol": -43.4, "LDA": -46.3, "HSE06": -28.5}, {"member": "Ga", "note": "As the cell repeats, its added Mo and Ga atoms form endless rows of sites under 4.7 Å apart.", "r²SCAN+rVV10": -42.7, "PBEsol": -35.1, "LDA": -41.2, "HSE06": -22.6}, {"member": "In", "note": "As the cell repeats, its added Mo and In atoms form endless rows of sites under 4.7 Å apart.", "r²SCAN+rVV10": -70.2, "PBEsol": -60.0, "LDA": -79.1, "HSE06": -38.0}, {"member": "La", "note": "As the cell repeats, its added Mo and La atoms form endless rows of sites under 4.7 Å apart. The rutile cell ends in another form in r²SCAN+rVV10 than in PBEsol and the LDA, so their values are for different structures, in which some distances differ by about 1.0 Å or more, even at one volume. The rutile cell is partly rebuilt, since in r²SCAN+rVV10 its framework has 2 bonds that the ideal phase lacks. The rutile cell is partly rebuilt, since in PBEsol and the LDA its framework has 4 bonds that the ideal phase lacks. The functionals end in different forms of the rutile cell, whose framework's bonds number 44 in r²SCAN+rVV10, 48 in PBEsol and 48 in the LDA. The α-PbO₂-type cell is partly rebuilt, since its framework has 4 bonds that the ideal phase lacks. HSE06's energy for the rutile cell isn't for the form that r²SCAN+rVV10 kept, but for another of that functional's relaxed forms, which HSE06 puts 11 meV per formula unit lower.", "r²SCAN+rVV10": -251.0, "PBEsol": -208.3, "LDA": -274.6, "HSE06": -166.5}, {"member": "Sc", "note": "As the cell repeats, its added Mo and Sc atoms form endless rows of sites under 4.7 Å apart.", "r²SCAN+rVV10": -55.9, "PBEsol": -45.9, "LDA": -64.4, "HSE06": -25.2}, {"member": "Y", "note": "As the cell repeats, its added Mo and Y atoms form endless rows of sites under 4.7 Å apart. The α-PbO₂-type cell is partly rebuilt, since its framework has 4 bonds that the ideal phase lacks.", "r²SCAN+rVV10": -203.0, "PBEsol": -175.8, "LDA": -229.8, "HSE06": -136.0}], "agreement": {"margin": 1.5, "all methods": {"on_each_member's_sign": {"agree": 6, "disagree": 0}, "on_each_pair's_order": {"agree": 14, "disagree": 1}}, "PBEsol against r²SCAN+rVV10": {"on_each_member's_sign": {"agree": 6, "disagree": 0}, "on_each_pair's_order": {"agree": 15, "disagree": 0}, "mean_difference": 17.4, "mean_absolute_difference_as_percent_of_the_mean_size": 15.5, "mean_absolute_difference_in_changes_between_members_as_percent_of_their_mean_size": 15.7}, "LDA against r²SCAN+rVV10": {"on_each_member's_sign": {"agree": 6, "disagree": 0}, "on_each_pair's_order": {"agree": 15, "disagree": 0}, "mean_difference": -10.4, "mean_absolute_difference_as_percent_of_the_mean_size": 10.9, "mean_absolute_difference_in_changes_between_members_as_percent_of_their_mean_size": 15.2}, "HSE06 against r²SCAN+rVV10": {"on_each_member's_sign": {"agree": 6, "disagree": 0}, "on_each_pair's_order": {"agree": 14, "disagree": 1}, "mean_difference": 42.7, "mean_absolute_difference_as_percent_of_the_mean_size": 38.1, "mean_absolute_difference_in_changes_between_members_as_percent_of_their_mean_size": 30.3}}}]}